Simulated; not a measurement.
{"material": "an amorphous solid of 10.0% Ga, 30.0% Ge, 60.0% Se by atoms", "nominal_atomic_percent": {"Ga": 10.0, "Ge": 30.0, "Se": 60.0}, "how_its_cells_were_made": "A learned potential (a NEP) cooled 6 melts of about 100 atoms (starting temperature 1200 K) at 0.7 K/ps, under 0.3 GPa, and another, PET-MAD, annealed them. VASP, in r²SCAN+rVV10 without spin, then relaxed each glass's atoms and volume at 0 K. The melts were cooled under a load, which was chosen to bring six trial glasses near their measured densities. So fast a quench leaves more disorder than a real glass has, and the composition may really crystallise or unmix.", "cell": "Number 3 of 6. One cell's values scatter about the glass's.", "atoms_in_the_cell": {"Ga": 10, "Ge": 30, "Se": 60}, "structure": {"method": "A learned potential's quench, last relaxed in r²SCAN+rVV10 by our DFT code.", "cubic_cell_side_angstrom": 14.004, "positions_angstrom": {"Ga": [[10.43, 13.8, 13.79], [9.94, 1.33, 7.54], [11.33, 2.97, 11.97], [13.04, 2.4, 0.85], [12.33, 10.08, 2.14], [1.24, 7.45, 1.98], [6.26, 7.71, 11.68], [9.06, 11.97, 8.63], [12.04, 7.45, 13.9], [11.63, 13.33, 10.43]], "Ge": [[4.61, 2.61, 12.37], [1.29, 7.64, 5.63], [1.56, 10.25, 8.13], [0.67, 9.44, 13.35], [3.73, 3.85, 9.22], [0.27, 1.45, 7.93], [6.94, 7.43, 5.0], [2.33, 0.35, 4.27], [13.05, 5.06, 9.2], [4.03, 9.35, 0.5], [1.17, 4.19, 6.27], [5.61, 12.54, 8.57], [1.39, 13.62, 9.83], [7.38, 13.61, 6.01], [1.3, 2.6, 12.0], [6.9, 4.75, 10.02], [7.29, 4.51, 13.98], [6.63, 5.08, 3.21], [8.06, 9.69, 6.78], [6.7, 1.8, 1.75], [5.29, 12.01, 2.96], [13.06, 10.16, 9.95], [8.38, 2.65, 5.27], [11.82, 6.75, 3.86], [1.17, 3.98, 3.7], [8.04, 12.77, 1.43], [4.84, 10.64, 11.72], [11.98, 7.93, 10.43], [10.01, 6.76, 11.32], [13.31, 13.71, 2.49]], "Se": [[11.14, 3.61, 0.19], [13.68, 12.19, 11.26], [5.68, 5.44, 12.27], [7.14, 10.44, 8.87], [0.76, 9.79, 1.96], [9.22, 11.71, 13.74], [12.87, 13.98, 0.11], [10.4, 11.28, 10.43], [5.79, 5.36, 5.38], [9.7, 6.93, 13.62], [10.52, 4.53, 10.32], [13.22, 6.2, 1.62], [2.65, 9.53, 6.19], [9.29, 0.76, 1.69], [0.7, 13.91, 5.91], [9.79, 11.23, 6.45], [9.28, 3.61, 7.24], [9.65, 0.59, 5.19], [2.49, 6.52, 3.84], [8.07, 0.18, 8.63], [8.83, 7.47, 6.44], [7.6, 11.6, 3.44], [7.0, 2.08, 13.21], [3.11, 11.2, 13.29], [1.62, 13.25, 2.28], [2.32, 4.55, 11.01], [1.62, 6.19, 7.48], [11.9, 12.1, 3.39], [10.6, 8.67, 2.93], [12.13, 9.91, 13.68], [2.82, 2.67, 7.37], [12.94, 3.58, 7.02], [6.24, 1.76, 5.42], [5.41, 2.36, 10.04], [8.08, 7.43, 10.13], [7.27, 7.27, 2.65], [5.64, 13.25, 0.92], [1.2, 3.26, 0.23], [11.9, 0.1, 8.14], [3.06, 11.84, 9.2], [2.87, 7.33, 0.11], [6.04, 9.56, 5.55], [4.25, 12.96, 4.89], [5.0, 5.76, 8.72], [8.69, 3.85, 3.21], [10.09, 0.83, 11.61], [3.16, 2.48, 3.75], [4.21, 9.88, 2.77], [12.03, 7.11, 8.24], [6.27, 9.44, 13.48], [13.36, 10.97, 7.72], [2.61, 0.61, 11.84], [4.49, 8.7, 10.43], [5.24, 4.17, 1.55], [13.47, 6.86, 12.01], [5.94, 12.61, 11.07], [13.32, 2.1, 10.87], [13.23, 8.46, 4.98], [12.99, 1.96, 3.25], [1.19, 8.9, 10.02]]}}, "density": {"method": "The volume that VASP's r²SCAN+rVV10 gave after the learned potential's quench.", "known_error": "It was about 4% under the measured density in 32 chalcogenide glasses and films.", "g_per_cm3": 4.6}, "thermal_conductivity": {"method": "Calculated by the harmonic theory of Allen and Feldman, in r²SCAN+rVV10 without spin, by our plane-wave PAW DFT code. That relaxed the cell's atoms again at its volume, to 0.003 eV/Å, and found its force constants by perturbation theory, at 420 eV and Γ. They were interpolated to 4×4×4 wavevectors, with the long-ranged forces of the Born charges. A mode's diffusivity sums its couplings to the others by the heat flux, and we gave that sum's delta function a Gaussian's standard deviation of 0.42 meV, which is four spacings of the lower half of the modes. The modes have Bose–Einstein statistics, and the structure is frozen at every temperature. Anharmonicity, the long free paths of sound waves, any electrons' heat and a film's interfaces are left out.", "known_error": "It usually reads low, and it failed its check on changes. For about 35 chalcogenide glasses and films at room temperature, it gave a median of about 0.75 of the measured value, and 0.6 to 1.15 for eight in ten. Most bulk selenides read about 0.7, as did Ge₂Sb₂Te₅, the best-measured film, while one laboratory's films and two Te-rich glasses mostly read high. It followed the changes among bulk Ge–Ga–Se glasses, but among like tellurides it did worse than assuming none. Other temperatures are unchecked, and many such glasses soften or crystallise below 600 K.", "at_300_k_w_per_m_k": 0.194, "along_x_y_and_z_at_300_k_w_per_m_k": [0.178, 0.208, 0.196], "by_temperature_w_per_m_k": {"100 K": 0.169, "150 K": 0.183, "200 K": 0.189, "250 K": 0.192, "300 K": 0.194, "400 K": 0.196, "500 K": 0.197, "600 K": 0.197}}, "dielectric_response": {"method": "Perturbation theory in r²SCAN+rVV10 by our DFT code, on one shifted k-point, with the ions' part from the harmonic modes at Γ. One soft mode can dominate that part in a cell.", "known_error": "These weren't checked against measurements, and defect levels in a quenched cell's gap can inflate them. In 99 chalcogenide cells the electronic constant was a median 6% above that of a method in VASP, and the static one 9%. In this cell, the program warned that the k-points may be too few for this response.", "electronic_dielectric_constant": 7.73, "static_dielectric_constant": 15.8, "mean_born_charges_e": {"Ga": 2.46, "Ge": 2.44, "Se": -1.63}}, "run_times": ["r²SCAN+rVV10 relaxation, perturbation theory with a field and Allen–Feldman sums in our DFT code (100 atoms): 3,203 s on 16 vCPUs (AMD EPYC)."]}